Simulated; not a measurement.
{"formula": "CoCuSn4", "space_group": "P4/mmm", "property": "plasma frequency and Fermi velocity", "method": {"name": "r²SCAN", "program": "The DFT code and BoltzTraP2 26.3.1", "known_error": "In our tests on 28 metals, its plasma frequencies missed the measured ones by 13% in the median and were mostly too high, most of all in the magnets Fe and FeSn, at 1.7 and 2.6 times the measured."}, "notes": ["BoltzTraP2 interpolated the bands from 540 irreducible k-points. The sums over the Fermi surface are at 300 K, without spin–orbit coupling. The plasma frequency is Drude's, unscreened. All electrons are taken to have one mean free path λ, which isn't calculated. Correlations that make electrons heavier are left out.", "These are the figures of the magnetic order that is given, and can change much with that order.", "The remaining notes are on the crystal's structure and ground state.", "r²SCAN puts the magnetic metals Cr, Fe and Co too low in energy beside many of their compounds, so one that has been made can seem unstable, most of all where that element is among its competing phases. r²SCAN puts grey tin, the reference for Sn, about 0.1 eV per atom too far below white tin, the metal (against the real difference in Mehl et al., arXiv:2010.07168). So a metal's formation energy can be about 0.1 eV too high for each Sn atom, as our fit to measured intermetallics also finds, with a wide scatter. That changes its energy above the hull only where elemental Sn is a competing phase."], "caution": "The crystal's structure or ground state is in some doubt; see the notes after the results.", "structure": {"cell": {"a": 4.442, "c": 6.283}, "sites": [["Co", "1a", 0, 0, 0], ["Cu", "1d", 0.5, 0.5, 0.5], ["Sn", "4i", 0, 0.5, 0.2434]], "relaxed_in": "r²SCAN", "starting_structure": "a calculated one from the Alexandria database"}, "values": {"plasma_frequency_eV": 4.09, "rms_fermi_velocity_1e5_m_per_s": 6.65, "resistivity_times_mean_free_path_1e-16_ohm_m2": 21.1, "lowest_plasma_frequency_eV": 4.06, "highest_plasma_frequency_eV": 4.15, "resistivity_times_mean_free_path_along_best_axis_1e-16_ohm_m2": 20.7, "resistivity_times_mean_free_path_along_worst_axis_1e-16_ohm_m2": 21.2}, "ground_state": {"method": "r²SCAN", "program": "dft", "energy_above_hull_meV_per_atom": 68, "magnetic_order": "antiferromagnetic"}, "notes_on_the_results": {"notes": ["The plasma frequency is 4.06 eV in the ab plane and 4.15 along c, with a root mean square of 4.09. On their own k-mesh, these sums have 0.30 states per eV and atom at the Fermi level.", "The resistivity times λ is 21.2 × 10⁻¹⁶ Ω m² in the ab plane and 20.7 along c, with a harmonic mean of 21.1.", "The remaining notes are on the crystal's structure and ground state.", "DFT often gives a metal weak moments that the real one lacks, so this one's may not be real."]}, "run_times": {"this_property": ["r²SCAN single point with band energies, 7 runs (12 atoms, 360 k-points, spin-polarised): from 18 s (bands at 42 k-points) to 50 s (bands at 540 k-points) on 16 vCPUs (AMD EPYC), summing to 4.2 min.", "BoltzTraP2, band interpolation and Boltzmann transport, 4 runs (12 atoms, 8 bands): from 5 s (42 irreducible k-points) to 10 s (100 irreducible k-points) on 4 vCPUs (AMD EPYC), summing to 33 s.", "Together these used 70 vCPU-minutes."]}}